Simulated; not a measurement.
{"property": "core-level binding energies and their shifts (XPS)", "surface": "bare cubic TaN(100), distorted", "species": "NH2 (amino radical), adsorbed whole. Its N is bonded to 2 Ta of the surface.", "structure_from": "r²SCAN+rVV10 in our DFT code relaxed it, after a search with a learned potential. It's the lowest structure found in which the adsorbate stays whole, and its reactions, which may lead lower, weren't searched for. In that functional it lies at -3.73 eV from the clean slab and the free adsorbate.", "series": ["Core levels after adsorption of NHx on bare cubic TaN(100), distorted, changing the number of H", "Core levels after adsorption of the radicals CH3, NH2, OH and F on bare cubic TaN(100), distorted, changing the element", "Core levels after adsorption of NH2 on the bare (100) faces of cubic nitrides and carbides, changing the compound"], "slab": "The slab was cut from the bulk crystal, with 3 atomic layers. The lowest is held at the bulk's places. The best arrangements from annealing with the learned potential PET-MAD-S were at most 0.01 eV lower in DFT. Here its cell has 48 Ta, 49 N and 2 H in all, on 1.54 nm², which makes 0.65 of the added species per nm². Real cubic TaN has vacancies. This perfect, thin slab distorts, which lifts one top N in four and lowers the energy by about 0.17 eV for each top Ta. That pattern is this cell's, not a measured one, and an adsorbate can change it. The clean face is metastable, as a rearranged form of a slab of 64 atoms lies about 0.9 eV lower in r²SCAN+rVV10.", "definition": "A binding energy is the energy that takes one electron out of that atom's core shell, with the other electrons relaxed and the nuclei held, as in the main line of an X-ray photoelectron spectrum (XPS). It counts from the Fermi level. For a shift from a gas, the clean face's work function is added. A shift is this line less the other, so that a positive one is a higher binding energy. Its initial-state part is the change in the depth of the shell's Kohn–Sham level without a hole, and its final-state part is the rest, which is negative where the hole is better screened. Satellites, multiplets and vibrations are left out.", "method": "Plane-wave PAW DFT in VASP 6.6.1, in r²SCAN, RPBE and PBEsol, all on that one structure, with a cutoff of 450 eV, real-space projectors, Gaussian smearing of 0.15 eV, a Γ-centred 3×3 mesh, and the Coulomb kernel cut off across the vacuum. The PAW files are Ta_pv, N_GW and H. Each energy is the difference of two self-consistent total energies, with and without the hole (ΔSCF). The hole is spherical and has no spin, and the rest of the core is frozen. The runs have no spin. The electron goes to the Fermi level. Our own classical correction, for a charge and its mirror image with the calculated dipole, takes out the repulsion of the hole's periodic images. Charges are Bader's, from critic2, and count the hole's own. They're only a rough guide to a shift, since a hole makes its atom's basin swell, and the border between two atoms of one element moves easily. So a species' gain of Bader electrons overstates what the hole draws from the slab, most of all where its atom is bonded to the surface. A bond here is a distance within about 0.4 Å of the sum of two covalent radii.", "scale": "The calculation gives only differences, so each functional is made to match one measured line of each element, which no shift depends on: N 1s at 405.52 eV in NH3 gas (as given by Jana and Herbert, 2023); Ta 4f7/2 at 21.6 eV from the Fermi level in tantalum (as given by the X-Ray Data Booklet).", "known_errors": "Our lab check was on faces of metals, clean and with atoms or small molecules. r²SCAN missed 19 measured shifts of the substrate's own top atoms by 0.07 eV on average, or 20% of their mean size (RPBE by 0.06 eV and PBEsol by 0.06 eV), and by 0.1 at most, and had the right sign in 15 of the 15 of 0.2 eV or more. It missed 34 binding energies by 0.20 eV on average, or 0.05% (RPBE by 0.26 eV and PBEsol by 0.27 eV), and by 0.7 at most. In a change of those from one species or surface to another it missed by 0.29 eV, or 23% of the changes' mean size. That met our own marks. It had no case like this one, with such a species on this sort of substrate, so these values' errors may be larger. The scale of Ta is set in a metallic crystal, and carries over to other materials less well. On such scales r²SCAN's binding energies of gases were off from measurements by -0.1 to +0.1 eV for Sn, -1.2 to -0.3 eV for Ti, -1.1 to -0.3 eV for Cr, +0.3 to +0.4 eV for Fe and +0.2 to +0.9 eV for Co (at most 0.3%), and no other element was tested. A distance between such a line and another element's has that error too, and shifts between like compounds should be surer. On the molecules by which we chose the PAW files, r²SCAN's shifts differed on average from those of all-electron PySCF, whose whole core relaxes, by 0.04 eV for N (1%; 8 molecules; 0.02 eV in the final-state part alone) and 0.19 eV for Ta (6%; 3 molecules; 0.07 eV in the final-state part alone). In tests on Al, Cu or Ru, a line moved by 0.02 eV on average and 0.07 at most with the holes twice as far apart, at the same coverage (6 holes, in PBEsol); by 0.01 eV on average and 0.02 at most with a finer k-mesh (6 holes, in PBEsol); by 0.04 eV on average and 0.14 at most with a cutoff of 600 eV and exact projectors (6 holes, in r²SCAN). At the top of a tall species the holes' distance moved one by 0.11 eV. No thicker slab of a metal was tested. No shift of a surface species from a free molecule was checked against measurements, and such a one also has the error of the face's vacuum level. The lines are for this coverage, and include the field of the species in the other cells. In three PBEsol tests outside metals, a quarter of the coverage moved a line by 0.14 to 0.37 eV, or 14 to 27% of the species' change to the vacuum level. A line also depends on its structure: bonds 0.02 Å shorter moved one molecule's Hf 4f by 0.22 eV.", "substrate": {"about": "Its own lines are of a hole in a supercell of 128 atoms of the bulk crystal, at the slab's calculated lattice. The scales' crystals have lattices of their own, so even a pure metal's line can differ a little from the one that sets its scale.", "doubt": "Ta's levels in the clean slab's middle lie 0.8 eV higher than the bulk's, from the Fermi level in r²SCAN. So the slab is probably too thin, or too distorted, and its lines and shifts may be off by as much.", "binding_energy_eV": {"Ta 4f7/2": {"r²SCAN": 24.02, "RPBE": 23.92, "PBEsol": 23.89}, "N 1s": {"r²SCAN": 398.42, "RPBE": 398.45, "PBEsol": 398.64}}, "clean_face's_work_function_eV": {"r²SCAN": 3.28, "RPBE": 3.18, "PBEsol": 3.49}, "work_function_with_the_species_in_r²SCAN_eV": 3.15}, "lines": [{"line": "N 1s", "atom": "N1", "which_is": "N in NH2, bonded to 2 H, and to 2 Ta of the surface", "atoms_like_it_with_itself": 1, "bond_lengths_ang": {"H": [1.01, 1.01], "surface Ta": [2.26, 2.26]}, "height_over_the_clean_face's_outermost_heavy_atom_ang": 1.3, "binding_energy_eV": {"r²SCAN": 398.6, "RPBE": 398.59, "PBEsol": 398.63}, "shifts": [{"from": "the substrate's own line", "eV": {"r²SCAN": 0.18, "RPBE": 0.14, "PBEsol": -0.01}, "initial-state_part_in_r²SCAN_eV": -1.16, "final-state_part_in_r²SCAN_eV": 1.34}, {"from": "free NH3's N bonded to 3 H", "eV": {"r²SCAN": -3.64, "RPBE": -3.75, "PBEsol": -3.4}, "initial-state_part_in_r²SCAN_eV": 0.41, "final-state_part_in_r²SCAN_eV": -4.05}], "in_r²SCAN": {"bader_charge_without_and_with_the_hole_e": [-1.35, -1.32], "species'_gain_of_bader_electrons_with_the_hole": 0.48, "correction_for_the_hole's_images_already_included_eV": -0.01}}, {"line": "Ta 4f7/2", "atom": "Ta2", "which_is": "surface Ta bonded to 5 N, and to N of the species", "atoms_like_it_with_itself": 2, "bond_lengths_ang": {"N": [2.19, 2.21, 2.25, 2.32, 2.41], "species N": [2.26]}, "height_over_the_clean_face's_outermost_heavy_atom_ang": -0.5, "binding_energy_eV": {"r²SCAN": 23.78, "RPBE": 23.64, "PBEsol": 23.61}, "shifts": [{"from": "the substrate's own line", "eV": {"r²SCAN": -0.24, "RPBE": -0.28, "PBEsol": -0.29}, "initial-state_part_in_r²SCAN_eV": -0.34, "final-state_part_in_r²SCAN_eV": 0.1}], "in_r²SCAN": {"bader_charge_without_and_with_the_hole_e": [1.86, 1.38], "correction_for_the_hole's_images_already_included_eV": 0.0}}], "agreement_of_the_functionals": {"shifts_whose_sign_they_agree_on": 2, "shifts_whose_sign_they_disagree_on": 0, "other_shifts_within_0.1_eV_of_zero_in_one_or_more": 1, "their_mean_span": "0.19 eV, or 14% of the shifts' mean size"}, "clean_face's_top_atoms'_binding_energies_in_r²SCAN_eV": ["N bonded to 5 Ta, 0.0 Å deep: 397.65", "Ta bonded to 5 N, 0.7 Å deep: 23.85", "N bonded to 5 Ta, 0.6 Å deep: 397.33"], "structure": {"about": "In Å, with z along the outward normal. The atoms with lines are numbered, and the rest of the species and the slab's nearest atoms follow.", "cell_ang": [[12.409, 0.0, 0.0], [0.0, 12.409, 0.0], [0.0, 0.0, 17.0]], "atoms": ["N1 0.00 0.00 0.00", "Ta2 0.12 1.35 -1.81", "H -0.85 0.00 0.55", "H 0.80 0.00 0.63", "N 1.85 0.00 -1.68", "N -1.63 0.00 -1.96", "N 1.55 3.07 -1.63", "Ta 0.12 -1.34 -1.81", "N 0.04 1.72 -4.09", "N -1.53 3.10 -1.84", "Ta 1.40 0.00 -3.90", "Ta 3.13 1.65 -2.01", "Ta -1.36 0.00 -4.11", "Ta 1.73 3.10 -3.98", "Ta -3.19 1.67 -1.98", "Ta -1.65 3.09 -4.07", "Ta 0.17 4.76 -1.95"]}, "run_times": ["the ground state of a slab in VASP, in PBEsol and then RPBE and then r²SCAN (99 atoms): 1,034 s on 16 vCPUs (AMD EPYC).", "a core hole of a slab in VASP, in PBEsol and then RPBE and then r²SCAN, 2 runs (99 atoms): 2,180 to 2,300 s each on 16 vCPUs (AMD EPYC)."]}